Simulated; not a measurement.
{"formula": "La2InGe2", "space_group": "Pbam", "property": "electric field gradients and quadrupole couplings", "method": {"name": "r²SCAN", "program": "dft", "known_error": "In our tests on 74 crystals, 83 quadrupole couplings of various elements lay typically 10% from the measured ones, and within 25% four times in five, though small ones can be far off."}, "notes": ["The gradients are for atoms at rest. Vzz is the tensor's principal value of largest size. A coupling is the size of eQVzz/h, for the isotope's tabulated quadrupole moment Q (Stone, IAEA, INDC(NDS)-0833, 2021). A site's number counts its element's sites in the structure's order.", "Spin–orbit coupling is left out, which can move the gradients at and beside In. In our tests it moved some heavy elements' by next to nothing, and Bi's in Bi₂Se₃ by over half.", "At La1, La2, Ge1 and Ge2, a coarser mesh of k-points may change the gradient by up to a quarter, or by 0.04 × 10²¹ V/m² where it is small."], "caution": "The crystal's structure or ground state is in some doubt; see the notes after the results.", "values": {"sites": {"La1": {"Vzz_1e21_V_per_m2": 9.17, "asymmetry": 0.47, "isotope": "139La", "quadrupole_coupling_size_MHz": 45.7, "highest_NQR_line_MHz": 9.56}, "La2": {"Vzz_1e21_V_per_m2": 4.39, "asymmetry": 0.68, "isotope": "139La", "quadrupole_coupling_size_MHz": 21.9, "highest_NQR_line_MHz": 4.46}, "In": {"Vzz_1e21_V_per_m2": -10.1, "asymmetry": 0.65, "Vzz_axis": "along c", "isotope": "115In", "quadrupole_coupling_size_MHz": 189, "highest_NQR_line_MHz": 30.4}, "Ge1": {"Vzz_1e21_V_per_m2": -11.2, "asymmetry": 0.15, "isotope": "73Ge", "quadrupole_coupling_size_MHz": 53.1, "highest_NQR_line_MHz": 8.82}, "Ge2": {"Vzz_1e21_V_per_m2": -12.4, "asymmetry": 0.27, "isotope": "73Ge", "quadrupole_coupling_size_MHz": 58.6, "highest_NQR_line_MHz": 9.71}}}, "structure": {"cell": {"a": 7.836, "b": 15.266, "c": 4.45}, "sites": [["La", "4g", 0.113, 0.2171, 0], ["La", "4g", 0.2502, 0.4644, 0], ["In", "4h", 0.06, 0.6225, 0.5], ["Ge", "4h", 0.0617, 0.0764, 0.5], ["Ge", "4h", 0.1788, 0.8125, 0.5]], "relaxed_in": "r²SCAN", "starting_structure": "a guess, made by putting other elements into another crystal's structure, and relaxing or resizing it with learned potentials"}, "ground_state": {"method": "r²SCAN", "program": "dft", "energy_above_hull_meV_per_atom": 14, "magnetic_order": "none"}, "notes_on_the_results": {"notes": ["By Löwdin's projections, In's p orbital along the axis of Vzz holds 0.81 electrons, and the two across it 0.59 each on average. These counts move charge from anions to cations, so they compare only between sites with like neighbours, and to about 0.03 electron. In our tests such counts followed large changes of a gradient, but not always those of about 10%.", "The remaining notes are on the crystal's structure and ground state.", "The crystal lies 14 meV per atom above another structure of this formula, one from the Materials Project in space group P4/mbm."]}, "run_times": {"this_property": ["r²SCAN single point with electric field gradients, 2 runs (20 atoms): 14 s (180 k-points) and 36 s (360 k-points) on 16 vCPUs.", "r²SCAN single point (20 atoms, 180 k-points): 55 s on 16 vCPUs (Intel Xeon).", "Together these used 28 vCPU-minutes."]}}